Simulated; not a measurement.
{"formula": "CaLaPd2Cu2", "space_group": "P-3m1", "property": "plasma frequency and Fermi velocity", "method": {"name": "r²SCAN", "program": "The DFT code and BoltzTraP2 26.3.1", "known_error": "In our tests on 28 metals, its plasma frequencies missed the measured ones by 13% in the median and were mostly too high, most of all in the magnets Fe and FeSn, at 1.7 and 2.6 times the measured."}, "notes": ["BoltzTraP2 interpolated the bands from 202 irreducible k-points. The sums over the Fermi surface are at 300 K, without spin–orbit coupling. The plasma frequency is Drude's, unscreened. All electrons are taken to have one mean free path λ, which isn't calculated. Correlations that make electrons heavier are left out."], "values": {"plasma_frequency_eV": 4.06, "rms_fermi_velocity_1e5_m_per_s": 6.63, "resistivity_times_mean_free_path_1e-16_ohm_m2": 20.9, "lowest_plasma_frequency_eV": 3.48, "highest_plasma_frequency_eV": 4.32, "resistivity_times_mean_free_path_along_best_axis_1e-16_ohm_m2": 18.1, "resistivity_times_mean_free_path_along_worst_axis_1e-16_ohm_m2": 30.1}, "structure": {"cell": {"a": 4.326, "c": 7.721}, "sites": [["Ca", "1a", 0, 0, 0], ["La", "1b", 0, 0, 0.5], ["Pd", "2d", "1/3", "2/3", 0.2528], ["Cu", "2d", "1/3", "2/3", 0.7615]], "relaxed_in": "r²SCAN", "starting_structure": "a calculated one from the Alexandria database"}, "ground_state": {"method": "r²SCAN", "program": "dft", "energy_above_hull_meV_per_atom": 51, "magnetic_order": "none"}, "notes_on_the_results": {"notes": ["The plasma frequency is 4.32 eV in the ab plane and 3.48 along c, with a root mean square of 4.06. On their own k-mesh, these sums have 0.30 states per eV and atom at the Fermi level.", "The resistivity times λ is 18.1 × 10⁻¹⁶ Ω m² in the ab plane and 30.1 along c, with a harmonic mean of 20.9."]}, "run_times": {"this_property": ["r²SCAN single point with band energies, 2 runs (6 atoms, 405 k-points): 14 s (bands at 84 k-points) and 14 s (bands at 202 k-points) on 4 vCPUs (AMD EPYC).", "r²SCAN single point with band energies (6 atoms, 405 k-points, bands at 320 k-points): 8 s on 16 vCPUs (AMD EPYC).", "BoltzTraP2, band interpolation and Boltzmann transport, 2 runs (6 atoms, 4 bands): 8 s (84 irreducible k-points) and 8 s (202 irreducible k-points) on 4 vCPUs (AMD EPYC).", "Together these used 5.1 vCPU-minutes."]}}